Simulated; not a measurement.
{"formula": "LuCo3", "space_group": "R-3m", "property": "relaxed structure and ground state", "method": {"name": "vdW-DF2", "program": "VASP 6.6.1", "in_general": "The crystal is relaxed with density functional theory in VASP, a plane-wave PAW code, using vdW-DF2, a nonlocal van der Waals functional, with spin. DFT starts from a learned potential's guess (PET-MAD or PET-OMat) where that lies near the starting structure, and from the starting structure too where the guess goes far. A few collinear magnetic orders are tried wherever a moment survives, and the relaxation keeps the starting symmetry unless such an order lowers it. All this is at 0 K, for perfectly ordered crystals, without zero-point energy, spin–orbit coupling or a Hubbard U. VASP gives the energies, forces and stresses, and our own optimiser moves the atoms and the cell, with the stress corrected for the finite cutoff.", "caveats": ["This functional's exchange is a GGA's, which makes a magnetic insulator's gap far too narrow, or closes it. In our test rev-vdW-DF2 gave NiCl₂ 1.0 eV, where HSE06 gave 4.2."]}, "notes": ["This functional's exchange is a GGA's, which makes a magnetic insulator's gap far too narrow, or closes it. In our test rev-vdW-DF2 gave NiCl₂ 1.0 eV, where HSE06 gave 4.2."], "structure": {"cell": {"a": 5.041, "c": 24.579}, "sites": [["Lu", "3a", 0, 0, 0], ["Lu", "6c", 0, 0, 0.1397], ["Co", "3b", 0, 0, 0.5], ["Co", "6c", 0, 0, 0.3353], ["Co", "18h", 0.1643, 0.8357, 0.2511]], "relaxed_in": "vdW-DF2", "starting_structure": "a calculated one from the Materials Project", "before_relaxation": {"space_group": "R-3m", "cell": {"a": 4.92, "c": 24.166}, "sites": [["Lu", "3a", 0, 0, 0], ["Lu", "6c", 0, 0, 0.1397], ["Co", "3b", 0, 0, 0.5], ["Co", "6c", 0, 0, 0.3346], ["Co", "18h", 0.1652, 0.8348, 0.2514]]}}, "values": {"volume_Å3_per_atom": 15.02, "density_g_per_cm3": 9.72, "formation_energy_eV_per_atom": -0.258, "band_gap_eV": 0.0, "magnetic_order": "ferromagnetic", "net_spin_moment_μB_per_formula_unit": 3.63, "largest_atomic_spin_moment_μB": 1.51}, "notes_on_the_results": {"notes": ["Relaxed LuCo₃: space group R-3m, 12 atoms in the primitive cell, 15.02 Å³ per atom, 9.72 g/cm³", "Neighbours: Lu1 has 18 Co (6 at 2.91 and 12 at 3.23 Å) and 2 Lu at 3.43 Å. Lu2 has 12 Co (6 at 2.89, 3 at 2.98 and 3 at 3.09 Å) and 4 Lu (3 at 3.20 and 1 at 3.43 Å). Co1 has 6 Co at 2.55 Å and 6 Lu at 2.98 Å [icosahedron]. Co2 has 9 Co (3 at 2.46, 3 at 2.52 and 3 at 2.91 Å) and 3 Lu at 2.91 Å. Co3 has 7 Co at 2.46 to 2.56 Å and 5 Lu (2 at 2.89, 1 at 3.09 and 2 at 3.23 Å) [icosahedron].", "Formation energy: −0.258 eV per atom, from hcp Lu (space group P6_3/mmc) and ferromagnetic hcp Co (space group P6_3/mmc).", "Magnetism: ferromagnetic, with a net moment of 3.63 μB per formula unit (μ₀M = 0.705 T). The moments within atomic spheres, whose radii are about 0.4 of each atom's shortest bond and so grow with it, are Lu1 −0.14, Lu2 −0.17, Co1 1.31, Co2 1.51, Co3 1.36 μB.", "This is the lowest state found from 11 collinear starts (one more did not converge). On the structure relaxed from parallel spins, rougher runs with fewer k-points give the states these energies in meV per Co, by the share of pairs that are opposed: parallel, 0; none of Co2–Co3 at 2.46 Å, all at 2.52 Å and none of Co1–Co3 at 2.55 Å, +43; parallel on Co1, Co2 and Co3 with the smaller Co3 opposed (0.5 to 1.3 μB on Co), +47; all of Co2–Co3 at 2.46 Å, none at 2.52 Å and none of Co1–Co3 at 2.55 Å (0.7 to 1.3 μB on Co), +55. With each relaxed and with the full k-points, the best other state lies 40 meV per Co higher. The list leaves out further states, from +71 up.", "Band gap (vdW-DF2): none, so it is a metal. The density of states at the Fermi level, averaged over about 0.1 eV, is 1.35 per eV per atom. Its spin polarisation is 76%, in favour of the minority spin."]}, "run_times": {"this_calculation": ["VASP, vdW-DF2 single point, 10 runs (12 atoms): from 2.5 min (196 k-points, light settings) to 74 min (196 k-points, spin-polarised, light settings) on 16 vCPUs, summing to 3.4 h.", "VASP, vdW-DF2 single point, 5 runs (24 atoms, spin-polarised): from 13 min (128 k-points) to 2.2 h (98 k-points, light settings) on 32 vCPUs, summing to 4.3 h.", "The learned potential PET-OMat, finite-difference Hessian to precondition DFT's relaxation, 3 runs: from 10 s (12 atoms) to 15 s (24 atoms) on 4 vCPUs (AMD EPYC), summing to 39 s.", "VASP, vdW-DF2 relaxation (12 atoms, 108 k-points, spin-polarised, 4 steps): 15 min on 16 vCPUs (AMD EPYC).", "VASP, vdW-DF2 relaxation, 2 runs (24 atoms, 100 k-points, spin-polarised): 1.9 h (5 steps) and 4.1 h (6 steps) on 32 vCPUs (AMD EPYC).", "VASP, vdW-DF2 single point, with its SCF unconverged, 2 runs (12 atoms, 196 k-points, spin-polarised, light settings): 74 min to 1.8 h each on 16 vCPUs (AMD EPYC).", "VASP, check of an input that wasn't run, unfinished: 2 s on 16 vCPUs (AMD EPYC).", "VASP, vdW-DF2 single point with band energies (12 atoms, 256 k-points, bands at 88 k-points, spin-polarised): 18 min on 16 vCPUs (AMD EPYC).", "Together these used 446 vCPU-hours."]}}